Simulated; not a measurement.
{"formula": "As2O5", "space_group": "P4_12_12", "property": "point defect", "of": {"defect": "Cr on As's site", "site": ["As", "4a", 0.7159, 0.7159, 0]}, "method": {"name": "HSE06 supercell at one k-point, with the atoms held where r²SCAN left them after a search in PBEsol, and corrected for its size", "program": "VASP 6.6.1, with our DFT code for the band gap and the permittivities, and pydefect 0.10.1 for the correction", "known_error": "Twelve levels of V to Ni in five semiconductors, none an oxide or halide, lay 0.2 eV too near the valence band on average and up to 0.75."}, "notes": ["Where Cr has a partly filled d or f shell, its levels are less sure, since its structures and spins come from semilocal functionals, and a hybrid too can misplace such a shell.", "Only the nearest neighbours are listed, so longer bonds may be left out.", "The remaining notes are on the crystal's structure and ground state.", "A measured crystal that otherwise matches it is reported with a distortion to a lower symmetry, which the calculated one lacks.", "The gap in r²SCAN is typically 20 to 30% too narrow, by our tests."], "caution": "Some of these results are doubtful; see the notes after them.", "values": {"host_band_gap_eV": 3.69, "stable_charges": [1, 0, -1], "transition_levels": [{"charges": "+1/0", "above_valence_band_eV": 1.42, "below_conduction_band_eV": 2.27}, {"charges": "0/-1", "above_valence_band_eV": 2.45, "below_conduction_band_eV": 1.23}]}, "structure": {"cell": {"a": 8.609, "c": 4.634}, "sites": [["As", "4a", 0.0978, 0.0978, 0], ["As", "4a", 0.7159, 0.7159, 0], ["O", "4a", 0.4444, 0.4444, 0], ["O", "8b", 0.0244, 0.7552, 0.6742], ["O", "8b", 0.1554, 0.264, 0.7692]], "relaxed_in": "r²SCAN", "starting_structure": "a measured one from the Crystallography Open Database"}, "ground_state": {"method": "r²SCAN", "program": "our DFT code", "energy_above_hull_meV_per_atom": 0, "magnetic_order": "none"}, "notes_on_the_results": {"notes": ["Charges from +1 to −1 were calculated, in a supercell of 84 atoms whose images lie 9.8 Å apart. There, at one mean-value k-point, away from Γ, VASP relaxed 15 defect structures with PBEsol, and then, with r²SCAN, the best at each charge that the defect held. A relaxation stops, often at its first step in the second functional, once it is predicted to gain under 4 meV more in the first or 8 meV in the second, and that gain is counted. One that runs out of steps may have up to 50 meV left. The size correction (after Kumagai and Oba) uses a static permittivity of 8.1 to 10.7 by axis. Of two sites it is on the one that is lowest at a charge of +1, by 0.98 eV in PBEsol. Its other charges were started only there, and on another site its levels may differ.", "VASP then ran HSE06 on three of the defect's structures and on the perfect cell, with the atoms held. Those are the states that were stable in r²SCAN or might become so, with any other spin that lay lowest in PBEsol but that neither of the two could hold, and the hybrid hasn't tested any other charge. The valence-band top is the perfect cell's highest level, moved by r²SCAN's step from its k-point to the true top, and the gap of 3.7 eV is HSE06's by our DFT code.", "As the Fermi level rises through the gap, the defect's charge goes from +1 to 0, then −1. (+1/0) lies 1.42 eV above the valence-band top and 2.27 eV below the conduction-band bottom. (0/−1) lies 2.45 eV above the valence-band top and 1.23 eV below the conduction-band bottom.", "Counting from the valence-band top, the study from r²SCAN's energies, in the same gap, has (+1/0) at 1.90 eV; (0/−1) at 2.94 eV.", "At a charge of +1, it has 4 O at 1.63 to 1.66 Å, where As had 4 O at 1.68 to 1.70 Å. At a charge of 0, with one unpaired electron and 87% of the atoms' spin on one Cr, it has 4 O at 1.69 Å, where As had 4 O at 1.68 to 1.70 Å. At a charge of −1, with two unpaired electrons and 94% of the atoms' spin on one Cr, it has 4 O at 1.73 to 1.78 Å, where As had 4 O at 1.68 to 1.70 Å.", "At a charge of +1, HSE06 leaves a force of 0.7 eV/Å, net of any in the perfect cell, on an atom, so that state might gain up to some tenths of an eV by relaxing.", "HSE06 often makes so wide a gap too narrow, by a few tenths of an eV or, in the widest, by over 2 eV, so levels may lie further from one edge or both than is given, and one just inside the true gap may be missed."]}, "run_times": {"this_property": ["Our DFT code, r²SCAN single point (28 atoms, 24 k-points): 13 s on 4 vCPUs (AMD EPYC).", "Our DFT code, HSE06 single point (28 atoms, 45 k-points): 75 s on 16 vCPUs (AMD EPYC).", "Our DFT code, r²SCAN single point with band energies (28 atoms, 64 k-points, bands at 4 k-points): 26 s on 4 vCPUs (AMD EPYC).", "Our DFT code, r²SCAN DFPT Γ-point phonons, permittivity and Born charges with their ground state (28 atoms, 54 k-points, further k-points of its own for the field's response): 1.9 min on 16 vCPUs (AMD EPYC).", "pydefect, finite-size charge corrections, 16 runs: 2 to 3 s each on 4 vCPUs, summing to 34 s.", "Its runs, timed or not, include those on the perfect crystal, and the semilocal search for the defect's structures."]}}